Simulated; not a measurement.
{"formula": "Cs2PtC2", "space_group": "P-3m1", "property": "point defect", "of": {"defect": "N on C's site"}, "method": {"name": "HSE06 supercell at one k-point, with the atoms held where r²SCAN left them after a search in PBEsol, and corrected for its size", "program": "VASP 6.6.1, with our DFT code for the band gap and the permittivities, and pydefect 0.10.1 for the correction"}, "notes": ["Charges from +1 to −1 were calculated, in a supercell of 50 atoms whose images lie 11.4 Å apart. There, at one mean-value k-point, away from Γ, VASP relaxed eight defect structures with PBEsol, and then, with r²SCAN, the best at each charge that the defect held. A relaxation stops, often at its first step in the second functional, once it is predicted to gain under 4 meV more in the first or 8 meV in the second, and that gain is counted. One that runs out of steps may have up to 50 meV left. The size correction (after Kumagai and Oba) uses a static permittivity of 7 to 27 by axis.", "Only the nearest neighbours are listed, so longer bonds may be left out.", "The remaining notes are on the crystal's structure and ground state.", "In an intermetallic compound, boride, carbide or silicide of a transition metal, the gap in r²SCAN can be too wide as well as too narrow.", "With spin–orbit coupling a gap in r²SCAN is usually too narrow, so it needn't be nearer the real one than the gap without."], "caution": "Some of these results are doubtful; see the notes after them.", "values": {"host_band_gap_eV": 1.93, "stable_charges": [1, 0], "further_charges_may_be_stable": true, "transition_levels": [{"charges": "+1/0", "above_valence_band_eV": null, "below_conduction_band_eV": null}]}, "structure": {"cell": {"a": 5.69, "c": 5.216}, "sites": [["Cs", "2d", "1/3", "2/3", 0.2757], ["Pt", "1a", 0, 0, 0], ["C", "2c", 0, 0, 0.3786]], "relaxed_in": "r²SCAN", "starting_structure": "a measured one from the Crystallography Open Database"}, "ground_state": {"method": "r²SCAN", "program": "our DFT code", "energy_above_hull_meV_per_atom": 0, "magnetic_order": "none"}, "notes_on_the_results": {"notes": ["VASP then ran HSE06 on three of the defect's structures and on the perfect cell, with the atoms held. Those are the states that were stable in r²SCAN or might become so, and the hybrid hasn't tested any other charge. The valence-band top is the perfect cell's highest level, moved by r²SCAN's step from its k-point to the true top, and the gap of 1.9 eV is HSE06's by our DFT code. These values leave out spin–orbit coupling, which narrows the ground state's gap by 0.41 eV.", "A carrier is widely spread in the hybrid. In so small a cell its exchange with itself and the size correction then make its level too deep, so that isn't settled.", "As the Fermi level rises through the gap, the defect's charge goes from +1 to 0. (+1/0) isn't settled, and came out 1.73 eV above the valence-band top and 0.20 eV below the conduction-band bottom. No negative state was found to be stable in the gap (though the crossing (0/−1) lies only 0.14 eV inside the conduction band).", "Counting from the valence-band top, the study from r²SCAN's energies, in the same gap, has (+1/0) not settled.", "At a charge of +1, it has 1 C at 1.20 Å, where C had 1 C at 1.27 Å. At a charge of 0, with one unpaired electron and 42% of the atoms' spin on one N, two C and one Pt, it has 1 C at 1.21 Å, where C had 1 C at 1.27 Å.", "At a charge of +1, HSE06 leaves a force of 0.8 eV/Å, net of any in the perfect cell, on an atom, so that state might gain up to some tenths of an eV by relaxing. At a charge of 0 a carrier has a wide orbital, which in so small a cell gains up to 0.09 eV too much by exchange with itself, so it may be bound that much less. At a charge of 0 the structure wasn't relaxed in the hybrid, and may spread the electron too far in so polar a crystal, so its level may be deeper.", "At a charge of −1 the extra electrons spread widely from each of the search's usual starting structures that settled in PBEsol, whose conduction band lies too low. So two distorted starting structures were relaxed again at a k-point where that band lies 0.21 eV higher. None gave a settled structure with those electrons localised in the gap. A DX centre isn't ruled out."], "on_the_method": {"known_error": "Twenty donors' levels were 0.13 eV from measured ones on average, but the eight deeper than 0.1 eV were 0.3 off and the worst 1.2."}}, "run_times": {"this_property": ["Our DFT code, r²SCAN single point, 2 runs (5 atoms): 7 s (80 k-points) and 7 s (336 k-points) on 4 vCPUs (AMD EPYC).", "Our DFT code, HSE06 single point with band energies (5 atoms, 5×5×5 k-mesh, bands at 8 k-points): 74 s on 16 vCPUs (Intel Xeon).", "Our DFT code, r²SCAN single point with band energies (5 atoms, 150 k-points, bands at 4 k-points): 7 s on 4 vCPUs (Intel Xeon).", "Our DFT code, r²SCAN DFPT Γ-point phonons, permittivity and Born charges with their ground state (5 atoms, 180 k-points, 9×9×9 k-mesh for the density and further k-points of its own for the field's response): 30 s on 16 vCPUs (AMD EPYC).", "Our DFT code, r²SCAN DFPT Γ-point phonons with their ground state (5 atoms, 750 k-points): 24 s on 16 vCPUs (AMD EPYC).", "pydefect, finite-size charge corrections, 15 runs: 2 to 4 s each on 4 vCPUs, summing to 36 s.", "Its runs, timed or not, include those on the perfect crystal, and the semilocal search for the defect's structures."]}}